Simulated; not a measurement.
{"formula": "BiMg2O2(PO4)", "space_group": "Pnma", "property": "point defect", "of": {"defect": "Mg vacancy", "site": ["Mg", "4c", 0.4058, 0.25, 0.7984]}, "method": {"name": "r²SCAN supercell at one k-point, searched from several starting structures in PBEsol, corrected for its size, and set against HSE06's band edges", "program": "VASP 6.6.1, with our DFT code for the band edges and the permittivity, and pydefect 0.10.1 for the correction", "known_error": "This sort of defect wasn't checked systematically, but donors' levels deeper than 0.1 eV were 0.4 eV from measured ones on average, and anion vacancies' 0.6 eV, and localised holes were up to 0.8 eV too deep; formation energies were 0.5 eV off for Schottky and Frenkel pairs, nearly all in halides, and a like calculation of neutral oxygen vacancies was 0.8 eV off."}, "notes": ["Each charge's spin was chosen at a k-point that splits degenerate levels, and in PBEsol unless another came close there, so a higher one may be the true one. Only the nearest neighbours are listed, so longer bonds may be left out. In such a compound of Bi, HSE06's gap may be too wide as well as too narrow, and the levels' depths err with it. The edges' error also passes into the formation energies of charged states, and of those with a shallow or localised carrier.", "The remaining notes are on the crystal's structure and ground state.", "With spin–orbit coupling a gap in r²SCAN is usually too narrow, so it needn't be nearer the real one than the gap without."], "caution": "Some of these results are doubtful; see the notes after them.", "structure": {"cell": {"a": 11.901, "b": 5.286, "c": 7.808}, "sites": [["Bi", "4c", 0.0971, 0.25, 0.0088], ["Mg", "4c", 0.4011, 0.25, 0.1906], ["Mg", "4c", 0.4058, 0.25, 0.7984], ["P", "4c", 0.1983, 0.25, 0.4823], ["O", "4c", 0.2551, 0.25, 0.3068], ["O", "4c", 0.284, 0.25, 0.6274], ["O", "8d", 0.0045, 0.5019, 0.8281], ["O", "8d", 0.1245, 0.0077, 0.4946]], "relaxed_in": "r²SCAN", "starting_structure": "a calculated one from the Materials Project"}, "values": {"host_band_gap_eV": 5.08, "stable_charges": [2, -1, -2], "further_charges_may_be_stable": true, "transition_levels": [{"charges": "+2/-1", "above_valence_band_eV": null, "below_conduction_band_eV": null}, {"charges": "-1/-2", "above_valence_band_eV": 1.87, "below_conduction_band_eV": 3.21, "kind": "hole localised at the defect"}], "formation_energy_with_fermi_level_at_valence_band_top_eV": {"+2": 2.26, "+1": 3.15, "0": 4.42, "-1": 4.85, "-2": 6.73}, "formation_energy_with_fermi_level_in_mid_gap_eV": 1.65, "growth_for_these_energies": {"favours_the_defect": "most", "chemical_potentials_from_elements_at_0_K_eV": {"Mg": -4.91}, "in_equilibrium_with": ["O₂ gas at 1000 K and 1 bar", "solid BiMgO(PO₄) (structure by analogy)"]}, "opposite_growth": {"chemical_potentials_from_elements_at_0_K_eV": {"Mg": -3.66}, "in_equilibrium_with": ["elemental Bi", "solid MgO from the Materials Project", "solid Mg₃(PO₄)₂ from the Materials Project"], "adds_to_formation_energy_eV": 1.25}, "unpaired_electrons": {"+2": 2, "-1": 1, "-2": 0}, "capture_of_a_carrier": {"charge_before": -1, "captures": "electron", "zero_phonon_line_eV": 3.21, "relaxation_energy_eV": 1.12, "mean_phonon_energy_meV": 52, "huang_rhys_factor": 21.5, "classical_barrier_to_nonradiative_capture_eV": 0.97, "emission_peak_if_radiative_eV": 2.08, "emission_width_at_300_K_eV": 0.65}}, "ground_state": {"method": "r²SCAN", "program": "our DFT code", "energy_above_hull_meV_per_atom": 0, "magnetic_order": "none"}, "notes_on_the_results": {"notes": ["Charges from +2 to −2 were calculated, in a supercell of 80 atoms whose images lie 9.4 Å apart. There, at one mean-value k-point, away from Γ, VASP relaxed 33 defect structures with PBEsol, and then, with r²SCAN, the best at each charge that the defect held. A relaxation stops, often at its first step in the second functional, once it is predicted to gain under 4 meV more in the first or 8 meV in the second, and that gain is counted. One that runs out of steps may have up to 50 meV left. The size correction (after Kumagai and Oba) uses a static permittivity of 7.6 to 16.2 by axis. Of two sites it is on the one that is lowest at a charge of −2, by 0.29 eV in PBEsol. Its other charges were started only there, and on another site its levels may differ.", "Aligned by the mean electrostatic potential, HSE06's valence-band top lies 0.57 eV below r²SCAN's, and its conduction-band bottom 0.22 eV above r²SCAN's, whose gap is 4.29 eV with the supercell's settings. These values leave out spin–orbit coupling, which narrows the ground state's gap by 0.45 eV. Unless it is said below, a deep level stays put while those edges move, so its depth changes by that edge's shift.", "The level (+2/−1) isn't settled, since if the localised hole comes out too deep, it comes out too near the valence band. The crossing (+2/−2) doesn't depend on that, and lies 1.12 eV above the valence-band top. At the level (−1/−2) the hole is localised on a single O (one with 2 Bi and 1 Mg neighbours). Its energy is taken from the orbital that it empties, in the distorted cell with that orbital filled, since r²SCAN would spread it out, and moves with the valence-band top from r²SCAN to HSE06.", "At a charge of −2, its 5 nearest O (at first 1.97 to 2.08 Å away) move about 0.25 Å outwards. At a charge of +2, with two unpaired electrons and 87% of the atoms' spin on two O, its 5 nearest O (at first 1.97 to 2.08 Å away) move by up to 0.2 Å outwards and 0.8 Å inwards, and two O have formed a bond of 1.23 Å. At a charge of −1 the defect has the localised hole. 56% of its orbital is on one O, with 37% in all on three more O, up to 5.2 Å away. The first O's bond to Mg, of 1.95 Å, lengthens by 0.05 Å, and its 2 bonds to Bi, of 2.10 to 2.14 Å, lengthen by between 0.11 and 0.16 Å.", "At a charge of 0 it or the atoms near it can rearrange, but the best such structure that was found misses being stable by 0.44 eV where it comes nearest: one O atom nearby moves 1.1 Å, and then has 1 O at 1.48 Å.", "At a charge of −1 the defect can capture an electron from the conduction-band bottom, which frees 3.21 eV. The atoms then move, by 3.2 amu^½ Å in mass-weighted distance, and give 1.12 eV to phonons, so the emission peaks at 2.08 eV. Of that relaxation, 0.41 eV is the correction for the cell's size, mostly for the ions' polarisation beyond it. The motion and its forces are only those within the cell. By the forces that set off that motion, the phonons' mean energy is 52 meV, and so the Huang–Rhys factor is 22. That makes the band 0.57 eV wide at half its height in the cold, and 0.65 eV at 300 K. The two states' parabolas cross 0.97 eV up, which is the classical barrier to capture without light. Any error in HSE06's gap passes into these energies. Stiff modes rule the phonons' mean energy, so the Huang–Rhys factor is a lower bound. The electron is taken from its band's edge, though by this method it first traps itself in this crystal, by 0.45 eV, which would lower the zero-phonon line by as much. In our tests in GaN, this method's emission peaks were 0.15 to 0.9 eV too low.", "At a charge of 0 at least one starting structure didn't settle, or rearranged the whole cell, and is left out. At a charge of 0 or above, the vacancy's holes can bond the anions around it in many ways. So further starting structures brought those anions together, or moved one towards the empty site. The most promising new structures, if any, were also relaxed in r²SCAN, and count where it finds them clearly lower. A still lower one isn't ruled out.", "By this method a hole also traps itself in the perfect crystal, by 0.78 eV, so no more than the rest of its depth binds it to the defect.", "These numbers aren't settled, and are only for information. Counted from the valence-band top, the runs put the level (+2/−1) at 0.86 eV.", "O₂ is taken as no richer than at 1000 K and 1 bar, and all else is at 0 K. With the Fermi level less than 1.72 eV below the conduction-band bottom its energy is below zero, so it would form until it had pushed the Fermi level back.", "The remaining notes are on the crystal's structure and ground state.", "The ground state's band edges weren't searched for again with spin–orbit coupling, so its gap with that may be too wide.", "Without spin–orbit coupling, a wide gap in r²SCAN of an oxide of Bi is typically within about 10% of the measured edge of absorption."]}, "run_times": {"this_property": ["Our DFT code, r²SCAN single point (40 atoms, 24 k-points): 18 s on 4 vCPUs (AMD EPYC).", "Our DFT code, HSE06 single point with band energies (40 atoms, 18 k-points, bands at 3 k-points): 3.0 min on 16 vCPUs (AMD EPYC).", "Our DFT code, r²SCAN single point with band energies (40 atoms, 54 k-points, bands at 4 k-points): 22 s on 16 vCPUs (Intel Xeon).", "Our DFT code, r²SCAN DFPT Γ-point phonons, permittivity and Born charges with their ground state (40 atoms, 24 k-points, further k-points of its own for the field's response): 3.3 min on 16 vCPUs (AMD EPYC).", "pydefect, finite-size charge corrections, 38 runs: 2 to 9 s each on 4 vCPUs, summing to 1.8 min.", "Its runs, timed or not, include those on the perfect crystal, and any on an element, but not those behind its hull of competing phases."]}}